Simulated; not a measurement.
{"formula": "KCu2HfBr8", "space_group": "P-1", "property": "band gap", "method": {"name": "HSE06, without phonons or spin–orbit coupling, but for the values that name the coupling", "program": "dft", "known_error": "We have no test on such magnets, and in our tests on 44 magnetic insulators of 3d metals HSE06 missed the measured gap by 0.7 eV on average."}, "notes": ["Whether the gap is direct is judged in the zone of the magnetic cell, which is twice as large as the crystal's primitive cell and folds its bands.", "That is with the moments along c, and is only an estimate, since a magnet's band edges may be other states in the two methods.", "The remaining notes are on the crystal's structure and ground state.", "r²SCAN binds monovalent Cu in halides too weakly against divalent Cu and the metal, by 0.3 to 0.5 eV for each Cu atom in our tests against measurement. So it makes the real CuCl, CuBr and CuI unstable, and halides with less Cu too stable.", "r²SCAN+rVV10 can choose the wrong magnetic order, or give one to a crystal that really has none."], "values": {"band_gap_eV": 0.93, "gap_type": "indirect, but nearly direct", "least_direct_gap_eV": 0.95, "band_gap_with_spin_orbit_eV": 0.93, "sizes_of_the_largest_moments_within_atomic_spheres_μB": {"Cu": 0.31}}, "structure": {"cell": {"a": 6.465, "b": 6.843, "c": 8.823, "alpha": 69.69, "beta": 80.46, "gamma": 81.45}, "sites": [["K", "1a", 0, 0, 0], ["Cu", "2i", 0.5218, 0.4776, 0.1812], ["Hf", "1g", 0, 0.5, 0.5], ["Br", "2i", 0.0922, 0.5042, 0.781], ["Br", "2i", 0.1447, 0.8554, 0.3551], ["Br", "2i", 0.3714, 0.2981, 0.4518], ["Br", "2i", 0.4857, 0.7779, 0.9504]], "relaxed_in": "r²SCAN+rVV10", "starting_structure": "a calculated one from the Alexandria database"}, "ground_state": {"method": "r²SCAN+rVV10", "program": "dft", "energy_above_hull_meV_per_atom": 47, "band_gap_eV": 0.38, "band_gap_with_spin_orbit_eV": 0.38, "magnetic_order": "antiferromagnetic"}, "notes_on_the_results": {"notes": ["Spin–orbit coupling doesn't change the gap in r²SCAN+rVV10 on this structure, and so is taken not to change HSE06's."]}, "run_times": {"this_property": ["HSE06 single point with band energies (24 atoms, 12 k-points, bands at 8 k-points, spin-polarised): 2.6 min on 32 vCPUs (Intel Xeon).", "PBEsol+U single point (24 atoms, 6 k-points, spin-polarised): 24 s on 4 vCPUs (Intel Xeon).", "HSE06 single point (24 atoms, 12 k-points, spin-polarised): 86 s on 32 vCPUs (Intel Xeon).", "Together these used 2.2 vCPU-hours."]}}